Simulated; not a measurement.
{"formula": "ScMn3Rh4", "space_group": "Im-3m", "property": "plasma frequency and Fermi velocity", "method": {"name": "r²SCAN", "program": "The DFT code and BoltzTraP2 26.3.1", "known_error": "In our tests on 28 metals, its plasma frequencies missed the measured ones by 13% in the median and were mostly too high, most of all in the magnets Fe and FeSn, at 1.7 and 2.6 times the measured."}, "notes": ["BoltzTraP2 interpolated the bands from 165 irreducible k-points. The sums over the Fermi surface are at 300 K, without spin–orbit coupling. The plasma frequency is Drude's, unscreened. All electrons are taken to have one mean free path λ, which isn't calculated. Correlations that make electrons heavier are left out.", "These are the figures of the magnetic order that is given, and can change much with that order.", "The remaining notes are on the crystal's structure and ground state.", "r²SCAN can give a metal moments that are too large, or that the real one lacks, and can choose the wrong order.", "r²SCAN's large moments on Mn made several metals' volumes over 5% too large in our tests."], "structure": {"cell": {"a": 6.143}, "sites": [["Sc", "2a", 0, 0, 0], ["Mn", "6b", 0, 0.5, 0.5], ["Rh", "8c", 0.25, 0.25, 0.25]], "relaxed_in": "r²SCAN", "starting_structure": "a calculated one from the Alexandria database"}, "values": {"plasma_frequency_eV": 4.9, "rms_fermi_velocity_1e5_m_per_s": 4.52, "resistivity_times_mean_free_path_1e-16_ohm_m2": 10.3, "spin_polarisation_of_current_percent": 6}, "ground_state": {"method": "r²SCAN", "program": "dft", "energy_above_hull_meV_per_atom": 0, "magnetic_order": "ferromagnetic"}, "notes_on_the_results": {"notes": ["The mean plasma frequency is 3.56 eV for the majority spin and 3.36 eV for the minority spin, which add in squares. In these sums the two spins have 0.48 and 0.17 states per eV and atom, with root-mean-square velocities of 3.83 and 6.05 × 10⁵ m/s. With one relaxation time, the current's spin polarisation is 6%, in favour of the majority spin."]}, "run_times": {"this_property": ["r²SCAN single point with band energies (8 atoms, 10×10×10 k-mesh, bands at 35 k-points, spin-polarised): 17 s on 4 vCPUs (AMD EPYC).", "r²SCAN single point with band energies, 4 runs (8 atoms, 10×10×10 k-mesh, spin-polarised): from 10 s (bands at 84 k-points) to 20 s (bands at 320 k-points) on 16 vCPUs (AMD EPYC), summing to 58 s.", "BoltzTraP2, band interpolation and Boltzmann transport, 3 runs (8 atoms, 18 bands): from 17 s (84 irreducible k-points) to 18 s (165 irreducible k-points) on 4 vCPUs (Intel Xeon), summing to 53 s.", "Together these used 20 vCPU-minutes."]}}